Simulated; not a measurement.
{"formula": "CsSeS", "space_group": "P-1", "property": "orbital make-up of the electronic states", "method": {"name": "r²SCAN+rVV10, with Löwdin's projections of the states", "program": "our DFT code", "known_error": "In our tests on 61 crystals, our DFT code and VASP agreed within 0.05 eV on a centre and 1 point on a share nine times in ten, but another choice of orbitals often changes a share by 10 to 60% of itself, and typically moves a centre by 0.1 eV, or by 0.3 for an early metal's d and 0.7 for a metal's p."}, "notes": ["Our DFT code projects the states on free atoms' orbitals, made orthogonal by Löwdin's method, and our own script averages over energy, so counts and shares are approximate.", "A shell's centre is the mean energy of the middle 80% of its filled states, over all its element's atoms, and its marks are the means around their 10% and 90% points. Its count includes its share of the bonds, so a formally empty shell has one too.", "Energies are from the valence-band top, and states are counted down to −17 eV. A shell may have gaps between its marks, so its centre is a mean and needn't be a level. Weight in a distant band can pull a mark far out, and the centre too.", "The shares of the highest filled and the lowest empty state are means over any states that are degenerate with them. Those within 0.3 eV can differ, since a flatter band nearby can outweigh that state.", "The rest of the states lies in shells that aren't named, such as most elements' outer s, or in no orbital, as between the atoms. Most metals' empty p shells aren't projected on, so their neighbours' counts and shares take in part of that weight.", "The empty d shell of Cs isn't projected on, so the other atoms' shares take in part of that weight.", "These states are calculated without spin–orbit coupling, which would split Cs 5p and Se 4p."], "caution": "The crystal's structure or ground state is in some doubt; see the notes after the results.", "structure": {"cell": {"a": 4.704, "b": 6.181, "c": 7.709, "alpha": 75.32, "beta": 86.18, "gamma": 76.79}, "sites": [["Cs", "2i", 0.087, 0.3105, 0.2925], ["Se", "2i", 0.3175, 0.0642, 0.8796], ["S", "2i", 0.4665, 0.7306, 0.341]], "relaxed_in": "r²SCAN+rVV10", "starting_structure": "a calculated one from the Alexandria database"}, "values": {"filled_shells": {"Cs 5p": {"electrons_per_atom": 6.0, "centre_eV": -8.51, "lower_mark_eV": -8.7, "upper_mark_eV": -8.3}, "Se 4p": {"electrons_per_atom": 4.2, "centre_eV": -3.5, "lower_mark_eV": null, "upper_mark_eV": -0.5}, "S 3p": {"electrons_per_atom": 4.7, "centre_eV": -2.36, "lower_mark_eV": -5.7, "upper_mark_eV": -0.7}}, "shares_within_0.3_eV_of_the_valence_band_top_percent": {"Se 4p": 54, "S 3p": 40, "the rest": 5}, "shares_within_0.3_eV_of_the_conduction_band_bottom_percent": {"Se 4p": 76, "S 3p": 9, "the rest": 15}, "shares_of_the_highest_filled_state_percent": {"Se 4p": 61, "S 3p": 36, "the rest": 3}, "shares_of_the_lowest_empty_state_percent": {"Se 4p": 79, "S 3p": 4, "the rest": 17}}, "ground_state": {"method": "r²SCAN+rVV10", "program": "our DFT code", "energy_above_hull_meV_per_atom": 49, "magnetic_order": "none"}, "notes_on_the_results": {"notes": ["Part of Se 4p lies far down, among the s bands, which pull its lower mark down to −8.0 eV, so that isn't given as a value.", "The highest energy at which Cs 5p holds most of the states is −8.26 eV, and the next band begins 2.75 eV above that.", "The remaining notes are on the crystal's structure and ground state.", "At its size, the gap in r²SCAN+rVV10 is typically 20 to 40% too narrow, by our tests, and can be under half the real one."]}, "run_times": {"this_property": ["Our DFT code, r²SCAN+rVV10 single point with density of states (6 atoms, 140 k-points, 960-point k-mesh for the density of states): 46 s on 16 vCPUs (Intel Xeon)."]}}